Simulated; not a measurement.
{"material": "amorphous Al₂Mg₂O₅ on Ge", "family": "amorphous insulators on silicon, germanium and other cubic channels", "design": {"channel": "Ge", "host": "Mg", "guest": "Al", "share": 0.5, "nitrogen": 0}, "what": "one cell of amorphous Al₂Mg₂O₅", "formula": "Al28Mg28O70", "method": "Quenched from the melt with the learned potential PET-MAD, which also gave the vibrations, and relaxed with its cell in r²SCAN (our DFT code). The gap with vibrations is from one snapshot, so its difference from the gap at rest is noisy. A gap is at Γ. It passes over one filled level for every 20 anions, and up to as many empty ones that are spread over fewer than ten atoms. The optical permittivity is from r²SCAN in VASP.", "check_against_measurements": {"summary": "This method failed its check, against internal photoemission from one group on 12 channels and photoemission from seven groups on silicon. Between channels, a change in the insulator's conduction edge over the channel's valence edge was 0.68 eV off (root mean square), where 0.5 was allowed and predicting no change gives 0.70. A change of insulator was 0.69 eV off for electrons, against 0.64, and 0.87 for holes, against 0.92. Without silica, both were about twice as far off as predicting no change. Against internal photoemission, the conduction edges of insulators other than silica lay 0.5 eV too low on silicon, on average, and 0.5 eV too high on germanium. Barriers for holes were 0.7 eV too high on average, and Al₂O₃'s and HfO₂'s on silicon 0.9 to 2.3 eV too high. Nine of the alloy channels weren't compared, SiGe among them. The channel's gap, which the barrier for electrons subtracts, is unchecked, as are the density, the permittivity and the bonds.", "properties": {}}, "caveats": ["By our own rule, a cell is partly crystallised if its cations' strongest Bragg peak is over half a perfect crystal's. Glassy ones have 0.15 to 0.4 of it, and some lie between.", "The hybrid's gaps of these glasses can miss those of real films by about 2 eV either way. Silica's is 9.9 eV against a measured 8.9 (Afanas'ev and Stesmans, 2000)."], "quench_ps": 13.8, "partly_crystallised": false, "density_g_cm3": 2.924, "optical_permittivity_zz": 2.74, "gap_ev": {"r2scan": 4.017, "hse06": 5.06, "dielectric_dependent_pbe0": 6.926, "dielectric_dependent_pbe0_with_vibrations": 6.629}, "cations": {"Al": {"anions_around": 4.214, "median_bond_angstrom": 1.78}, "Mg": {"anions_around": 4.571, "median_bond_angstrom": 2.019}}, "largest_force_left_ev_angstrom": 0.015, "structure_from_learned_potential": {"lattice_angstrom": [[11.295, 0.0, 0.0], [0.0, 11.295, 0.0], [0.0, 0.0, 11.295]], "sites_fractional": [["Al", 0.7623, 0.8271, 0.4396], ["O", 0.155, 0.4577, 0.0427], ["O", 0.4119, 0.4758, 0.7758], ["O", 0.7489, 0.95, 0.0876], ["O", 0.8908, 0.2372, 0.4676], ["Al", 0.6638, 0.8335, 0.1538], ["Mg", 0.0871, 0.0441, 0.3337], ["Mg", 0.4714, 0.7175, 0.7152], ["O", 0.4264, 0.0688, 0.9156], ["Al", 0.0524, 0.8228, 0.4681], ["Mg", 0.5726, 0.5815, 0.175], ["O", 0.9635, 0.0805, 0.2241], ["O", 0.1547, 0.4982, 0.77], ["Al", 0.7032, 0.6154, 0.6036], ["O", 0.9405, 0.0981, 0.9019], ["Al", 0.2505, 0.1155, 0.1173], ["Al", 0.8576, 0.8055, 0.7013], ["O", 0.0794, 0.2765, 0.7081], ["Al", 0.5066, 0.9444, 0.3526], ["Al", 0.6264, 0.1572, 0.4334], ["Al", 0.2884, 0.574, 0.7906], ["Al", 0.8622, 0.5646, 0.0965], ["O", 0.9101, 0.897, 0.4171], ["Mg", 0.2257, 0.3159, 0.259], ["Mg", 0.8908, 0.9231, 0.2122], ["O", 0.5357, 0.2557, 0.7418], ["O", 0.6083, 0.7176, 0.0691], ["Al", 0.448, 0.3692, 0.6739], ["Mg", 0.7954, 0.9956, 0.912], ["O", 0.7593, 0.7841, 0.2727], ["Al", 0.4536, 0.9811, 0.0527], ["O", 0.5861, 0.3394, 0.2083], ["Mg", 0.6912, 0.1004, 0.1626], ["O", 0.992, 0.8389, 0.0946], ["O", 0.7736, 0.8846, 0.5975], ["O", 0.5291, 0.9015, 0.2027], ["O", 0.7, 0.4598, 0.9007], ["Mg", 0.3597, 0.9418, 0.8157], ["Al", 0.4536, 0.2129, 0.8765], ["O", 0.9577, 0.444, 0.5627], ["Mg", 0.9604, 0.1616, 0.0646], ["O", 0.3543, 0.9274, 0.39], ["O", 0.4874, 0.098, 0.3947], ["Mg", 0.2188, 0.3128, 0.9866], ["Al", 0.2258, 0.2304, 0.7294], ["O", 0.3262, 0.2616, 0.1184], ["O", 0.5231, 0.3086, 0.9779], ["O", 0.6712, 0.1045, 0.5736], ["O", 0.9869, 0.7531, 0.6268], ["O", 0.2017, 0.5042, 0.2552], ["O", 0.0446, 0.3306, 0.267], ["O", 0.3396, 0.2708, 0.3772], ["Al", 0.3219, 0.1095, 0.3932], ["Mg", 0.7263, 0.3677, 0.0625], ["O", 0.3063, 0.9747, 0.1097], ["O", 0.4511, 0.5515, 0.0655], ["O", 0.5433, 0.6509, 0.8542], ["O", 0.1628, 0.8794, 0.5727], ["Mg", 0.2794, 0.5695, 0.1006], ["O", 0.8029, 0.2257, 0.1176], ["Mg", 0.7991, 0.6063, 0.3146], ["O", 0.9635, 0.595, 0.2146], ["Mg", 0.1354, 0.7745, 0.7367], ["Al", 0.0526, 0.4585, 0.1718], ["Mg", 0.871, 0.216, 0.2874], ["O", 0.1386, 0.1575, 0.0188], ["Mg", 0.0358, 0.3399, 0.4445], ["Mg", 0.9404, 0.1722, 0.7451], ["O", 0.673, 0.0397, 0.799], ["Al", 0.4732, 0.5819, 0.4664], ["O", 0.4402, 0.4437, 0.5339], ["O", 0.6121, 0.8816, 0.4443], ["O", 0.7296, 0.462, 0.6293], ["O", 0.7947, 0.442, 0.3751], ["O", 0.3255, 0.281, 0.6242], ["O", 0.7645, 0.6806, 0.7292], ["O", 0.4483, 0.8843, 0.6693], ["Mg", 0.0699, 0.7385, 0.2168], ["O", 0.2231, 0.1202, 0.2665], ["Al", 0.1309, 0.03, 0.6062], ["Al", 0.3142, 0.3602, 0.4936], ["Al", 0.9528, 0.7767, 0.9588], ["Mg", 0.3273, 0.8188, 0.5415], ["O", 0.295, 0.6927, 0.6888], ["O", 0.1942, 0.8926, 0.8562], ["O", 0.5557, 0.6512, 0.5778], ["Al", 0.8001, 0.3638, 0.5137], ["Mg", 0.0417, 0.5242, 0.9175], ["O", 0.3089, 0.2704, 0.8526], ["Al", 0.644, 0.4073, 0.3349], ["O", 0.7903, 0.2639, 0.73], ["O", 0.1848, 0.1056, 0.4815], ["Al", 0.0387, 0.4249, 0.6982], ["O", 0.0709, 0.6968, 0.8986], ["O", 0.936, 0.4378, 0.0542], ["O", 0.207, 0.0787, 0.7338], ["Al", 0.2037, 0.5751, 0.3965], ["Mg", 0.9537, 0.6122, 0.5337], ["O", 0.5664, 0.546, 0.3461], ["Al", 0.6677, 0.1675, 0.7174], ["O", 0.1159, 0.873, 0.3271], ["O", 0.0786, 0.6674, 0.4248], ["Mg", 0.8477, 0.0509, 0.5159], ["O", 0.6441, 0.3091, 0.4588], ["O", 0.3109, 0.6459, 0.9286], ["Mg", 0.2162, 0.784, 0.9845], ["O", 0.8841, 0.8601, 0.845], ["Mg", 0.6108, 0.9424, 0.6282], ["Mg", 0.1076, 0.0363, 0.8869], ["Mg", 0.2736, 0.8672, 0.2457], ["O", 0.7309, 0.102, 0.3335], ["Al", 0.4852, 0.2606, 0.122], ["O", 0.1843, 0.4397, 0.4796], ["O", 0.3375, 0.652, 0.4324], ["Al", 0.4664, 0.6975, 0.9815], ["Al", 0.7828, 0.4158, 0.7758], ["O", 0.4338, 0.8489, 0.965], ["O", 0.9282, 0.458, 0.8004], ["O", 0.5243, 0.111, 0.1215], ["Mg", 0.7082, 0.6479, 0.8934], ["O", 0.9796, 0.0493, 0.6291], ["O", 0.732, 0.5223, 0.1649], ["O", 0.7919, 0.6689, 0.4809], ["O", 0.23, 0.7295, 0.1503], ["O", 0.8464, 0.6685, 0.9891], ["Mg", 0.5199, 0.4753, 0.9143]]}, "structure_after_r2scan": {"lattice_angstrom": [[11.168, 0.032, 0.017], [0.032, 11.599, -0.008], [0.017, -0.008, 11.204]], "sites_fractional": [["Al", 0.7614, 0.8218, 0.4405], ["O", 0.1528, 0.4583, 0.0366], ["O", 0.4079, 0.4721, 0.7826], ["O", 0.7543, 0.9483, 0.0899], ["O", 0.89, 0.2462, 0.4652], ["Al", 0.6668, 0.8341, 0.1539], ["Mg", 0.098, 0.0443, 0.3337], ["Mg", 0.4741, 0.7205, 0.7158], ["O", 0.4237, 0.0673, 0.9182], ["Al", 0.0518, 0.824, 0.4674], ["Mg", 0.5713, 0.5884, 0.1786], ["O", 0.9684, 0.0783, 0.2272], ["O", 0.1527, 0.5029, 0.765], ["Al", 0.704, 0.611, 0.6041], ["O", 0.944, 0.0936, 0.8994], ["Al", 0.2561, 0.1216, 0.1187], ["Al", 0.8564, 0.8007, 0.7026], ["O", 0.0772, 0.2792, 0.7103], ["Al", 0.5049, 0.9409, 0.3531], ["Al", 0.6227, 0.1563, 0.4331], ["Al", 0.2883, 0.5754, 0.7897], ["Al", 0.8597, 0.5672, 0.0973], ["O", 0.9069, 0.8919, 0.4157], ["Mg", 0.2275, 0.3245, 0.2555], ["Mg", 0.8986, 0.9233, 0.2157], ["O", 0.5316, 0.2505, 0.7391], ["O", 0.6068, 0.7205, 0.0724], ["Al", 0.4432, 0.3665, 0.6805], ["Mg", 0.7984, 0.9943, 0.9105], ["O", 0.7564, 0.7775, 0.2741], ["Al", 0.4541, 0.9809, 0.0575], ["O", 0.5901, 0.3375, 0.2062], ["Mg", 0.6929, 0.0972, 0.1618], ["O", 0.9931, 0.8352, 0.0953], ["O", 0.7727, 0.8809, 0.6012], ["O", 0.534, 0.9092, 0.1993], ["O", 0.6989, 0.4587, 0.9023], ["Mg", 0.364, 0.9379, 0.8203], ["Al", 0.4523, 0.2078, 0.8765], ["O", 0.9568, 0.4495, 0.5629], ["Mg", 0.9632, 0.1558, 0.0647], ["O", 0.3641, 0.8932, 0.3886], ["O", 0.4796, 0.0931, 0.3977], ["Mg", 0.2166, 0.3134, 0.9833], ["Al", 0.2231, 0.2276, 0.7258], ["O", 0.328, 0.2655, 0.116], ["O", 0.5211, 0.3062, 0.9734], ["O", 0.6699, 0.1031, 0.5732], ["O", 0.9885, 0.7546, 0.6257], ["O", 0.1997, 0.506, 0.2505], ["O", 0.045, 0.3343, 0.2621], ["O", 0.3449, 0.2872, 0.3763], ["Al", 0.3237, 0.1364, 0.3953], ["Mg", 0.7419, 0.3691, 0.0672], ["O", 0.3058, 0.9807, 0.118], ["O", 0.4515, 0.5548, 0.0669], ["O", 0.5431, 0.6505, 0.8544], ["O", 0.1631, 0.88, 0.5724], ["Mg", 0.2774, 0.5713, 0.0966], ["O", 0.8063, 0.221, 0.117], ["Mg", 0.7964, 0.6035, 0.3173], ["O", 0.9646, 0.5944, 0.2132], ["Mg", 0.1373, 0.7768, 0.7359], ["Al", 0.0507, 0.4596, 0.1681], ["Mg", 0.8718, 0.2099, 0.2885], ["O", 0.1411, 0.1588, 0.0199], ["Mg", 0.0281, 0.3512, 0.4376], ["Mg", 0.9414, 0.1702, 0.7414], ["O", 0.6741, 0.0444, 0.801], ["Al", 0.4715, 0.5789, 0.471], ["O", 0.4401, 0.4465, 0.5431], ["O", 0.618, 0.8894, 0.4435], ["O", 0.7254, 0.4602, 0.6308], ["O", 0.7881, 0.4446, 0.3781], ["O", 0.3209, 0.2838, 0.6205], ["O", 0.768, 0.6758, 0.7286], ["O", 0.4503, 0.8825, 0.6723], ["Mg", 0.0692, 0.737, 0.2196], ["O", 0.2268, 0.1345, 0.269], ["Al", 0.1337, 0.0275, 0.6045], ["Al", 0.3129, 0.3714, 0.4957], ["Al", 0.9514, 0.7756, 0.959], ["Mg", 0.3291, 0.8135, 0.5405], ["O", 0.2972, 0.6927, 0.6886], ["O", 0.1947, 0.8927, 0.8565], ["O", 0.5565, 0.6522, 0.5771], ["Al", 0.794, 0.3635, 0.5135], ["Mg", 0.0387, 0.5291, 0.9127], ["O", 0.3077, 0.266, 0.8492], ["Al", 0.6388, 0.4058, 0.3357], ["O", 0.7888, 0.2637, 0.7296], ["O", 0.1965, 0.1017, 0.4837], ["Al", 0.0381, 0.4244, 0.6976], ["O", 0.0707, 0.6981, 0.8962], ["O", 0.9287, 0.4395, 0.0555], ["O", 0.203, 0.0803, 0.7341], ["Al", 0.2015, 0.576, 0.3922], ["Mg", 0.9579, 0.6144, 0.536], ["O", 0.5611, 0.5408, 0.3476], ["Al", 0.6671, 0.1675, 0.717], ["O", 0.1148, 0.8758, 0.3252], ["O", 0.0783, 0.6718, 0.4198], ["Mg", 0.8418, 0.0401, 0.5139], ["O", 0.6396, 0.3053, 0.4575], ["O", 0.3102, 0.6483, 0.9278], ["Mg", 0.2131, 0.7818, 0.983], ["O", 0.881, 0.8572, 0.8459], ["Mg", 0.6101, 0.944, 0.6278], ["Mg", 0.114, 0.037, 0.8885], ["Mg", 0.2761, 0.8617, 0.2451], ["O", 0.7304, 0.1027, 0.3342], ["Al", 0.4894, 0.2609, 0.1192], ["O", 0.1799, 0.4446, 0.4758], ["O", 0.3354, 0.6435, 0.4336], ["Al", 0.4662, 0.6994, 0.9823], ["Al", 0.7805, 0.4117, 0.7765], ["O", 0.4324, 0.8493, 0.9695], ["O", 0.9264, 0.4543, 0.8017], ["O", 0.5241, 0.1138, 0.1211], ["Mg", 0.7092, 0.6411, 0.8915], ["O", 0.9801, 0.0525, 0.6193], ["O", 0.7295, 0.5251, 0.1661], ["O", 0.7929, 0.6676, 0.4827], ["O", 0.2304, 0.7284, 0.1499], ["O", 0.8478, 0.6664, 0.9874], ["Mg", 0.5184, 0.4738, 0.9201]]}, "run_times": ["r²SCAN and HSE06 on the channel's crystal in our DFT code (8 atoms): 44 s on 16 vCPUs (Intel Xeon).", "melt, quench and vibrations of the glass with PET-MAD, 6 runs (126 atoms): 1,269 to 2,663 s each on 4 vCPUs (AMD EPYC, Intel Xeon).", "r²SCAN relaxation of the glass in our DFT code, 6 runs (126 atoms): 90 to 244 s each on 16 vCPUs (AMD EPYC, Intel Xeon).", "levels of the glass in our DFT code, once with HSE06 and twice with dielectric-dependent PBE0, 6 runs (126 atoms): 185 to 324 s each on 16 vCPUs (AMD EPYC).", "melt and quench of the insulator on the channel with PET-MAD, 10 runs (257 atoms): 629 to 1,171 s each on 16 vCPUs (AMD EPYC, Intel Xeon).", "r²SCAN relaxation of the stack in our DFT code, 10 runs (257 atoms): 228 to 508 s each on 16 vCPUs (AMD EPYC, Intel Xeon)."]}